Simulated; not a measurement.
{"formula": "BeSiN2", "space_group": "Pna2_1", "property": "formation and cohesive energy", "units": {"formation energy": "eV per atom", "cohesive energy": "eV per atom"}, "notes": ["The measured volume is a single paper's, mostly at room temperature, and other papers' can differ from it by 1 or 2%.", "These energies are for 0 K, without zero-point motion, and without spin–orbit coupling unless their method names it.", "The starting structure is a measured one from the Crystallography Open Database, with 16 atoms in the primitive cell.", "A method without structure_from relaxed the crystal itself. Its time sums all of its runs on this crystal, with any search of magnetic orders. A method with structure_from starts from that ground state, whose runs its time leaves out, and so does one with relaxed_again_from, which then relaxes the crystal by its own method. Runs on elements and free atoms, which many crystals share, are mostly left out too. Machines differ, so like runs' times can differ severalfold. K-points are counted before symmetry."], "calculated": {"the local density approximation": [{"method": "LDA", "program": "our DFT code", "notes": ["Its PAW files were made for PBE, and in tests two programs' LDA formation energies typically differed by 0.01 eV per atom, and by 0.02 in oxides."], "values": {"formation energy": -1.547}, "volume_above_measured_percent": -2.5, "vCPU_hours": 0.087, "longest_run": "Our DFT code, LDA single point with band energies (16 atoms, 72 k-points, bands at 114 k-points): 18 s on 4 vCPUs (AMD EPYC)"}], "GGAs": [{"method": "AM05", "program": "VASP 6.6.1", "notes": ["H₂ and N₂ may have been run in smaller boxes in this functional, which moves their energies by about 4 and 3 meV per atom."], "values": {"formation energy": -1.243}, "volume_above_measured_percent": 0.0}, {"method": "BLYP", "program": "our DFT code", "values": {"formation energy": -1.185}, "volume_above_measured_percent": 3.4, "vCPU_hours": 0.098, "longest_run": "Our DFT code, BLYP relaxation (16 atoms, 72 k-points, 6 steps): 18 s on 4 vCPUs (AMD EPYC)"}, {"method": "PBE", "program": "our DFT code", "values": {"formation energy": -1.193}, "volume_above_measured_percent": 1.5, "vCPU_hours": 0.11, "longest_run": "Our DFT code, PBE single point with band energies (16 atoms, 72 k-points, bands at 95 k-points): 25 s on 4 vCPUs (AMD EPYC)"}, {"method": "PBEsol", "program": "our DFT code", "values": {"formation energy": -1.338}, "volume_above_measured_percent": -0.2, "vCPU_hours": 0.091, "longest_run": "Our DFT code, PBEsol single point with band energies (16 atoms, 72 k-points, bands at 95 k-points): 24 s on 4 vCPUs (AMD EPYC)"}, {"method": "revPBE", "program": "our DFT code", "values": {"formation energy": -1.054}, "volume_above_measured_percent": 3.0, "vCPU_hours": 0.09, "longest_run": "Our DFT code, revPBE single point (16 atoms, 256 k-points): 21 s on 4 vCPUs (AMD EPYC)"}, {"method": "RPBE", "program": "our DFT code", "values": {"formation energy": -1.032}, "volume_above_measured_percent": 3.4, "vCPU_hours": 0.099, "longest_run": "Our DFT code, RPBE single point with band energies (16 atoms, 72 k-points, bands at 96 k-points): 28 s on 4 vCPUs (AMD EPYC)"}], "GGAs with dispersion forces": [{"method": "BEEF-vdW", "program": "VASP 6.6.1", "values": {"formation energy": -1.168}, "volume_above_measured_percent": 1.6}, {"method": "optB86b-vdW", "program": "VASP 6.6.1", "values": {"formation energy": -1.373}, "volume_above_measured_percent": 0.8}, {"method": "optB88-vdW", "program": "VASP 6.6.1", "values": {"formation energy": -1.394}, "volume_above_measured_percent": 1.2}, {"method": "PBE+D3", "program": "our DFT code", "values": {"formation energy": -1.301}, "volume_above_measured_percent": -0.9, "vCPU_hours": 0.1, "longest_run": "Our DFT code, PBE+D3 single point with band energies (16 atoms, 72 k-points, bands at 95 k-points): 25 s on 4 vCPUs (AMD EPYC)"}, {"method": "rev-vdW-DF2", "program": "VASP 6.6.1", "values": {"formation energy": -1.358}, "volume_above_measured_percent": 0.8}, {"method": "revPBE+D3", "program": "our DFT code", "values": {"formation energy": -1.273}, "volume_above_measured_percent": -2.0, "vCPU_hours": 0.11, "longest_run": "Our DFT code, revPBE+D3 single point with band energies (16 atoms, 72 k-points, bands at 114 k-points): 28 s on 4 vCPUs (AMD EPYC)"}, {"method": "rVV10", "program": "VASP 6.6.1", "values": {"formation energy": -1.259}, "volume_above_measured_percent": 2.6}, {"method": "vdW-DF-cx", "program": "VASP 6.6.1", "values": {"formation energy": -1.366}, "volume_above_measured_percent": 0.8}, {"method": "vdW-DF2", "program": "VASP 6.6.1", "values": {"formation energy": -1.221}, "volume_above_measured_percent": 4.4}, {"method": "vdW-DF3-opt2", "program": "VASP 6.6.1", "values": {"formation energy": -1.389}, "volume_above_measured_percent": 0.5}], "meta-GGAs": [{"method": "LAK", "program": "VASP 6.6.1", "values": {"formation energy": -1.304}, "volume_above_measured_percent": 0.5}, {"method": "MS2", "program": "VASP 6.6.1", "values": {"formation energy": -1.295}, "volume_above_measured_percent": -0.8}, {"method": "OFR2", "program": "VASP 6.6.1", "notes": ["In our tests this functional took one or more elements, which it isn't run on, to energies that seem too low by over 0.1 eV per atom. A compound could do the same."], "values": {"formation energy": -1.279}, "volume_above_measured_percent": 0.7}, {"method": "revTPSS", "program": "VASP 6.6.1", "notes": ["In our tests this functional took one or more elements, which it isn't run on, to energies that seem too low by over 0.1 eV per atom. A compound could do the same."], "values": {"formation energy": -1.277}, "volume_above_measured_percent": 0.7}, {"method": "r²SCAN", "program": "our DFT code", "values": {"formation energy": -1.399, "cohesive energy": 5.91}, "volume_above_measured_percent": -0.3, "vCPU_hours": 0.043, "longest_run": "Our DFT code, r²SCAN single point with band energies (16 atoms, 72 k-points, bands at 95 k-points): 9 s on 4 vCPUs (AMD EPYC)"}, {"method": "r²SCAN", "program": "VASP 6.6.1", "values": {"formation energy": -1.393, "cohesive energy": 5.9}, "volume_above_measured_percent": -0.1}, {"method": "r²SCAN+D3", "program": "our DFT code", "values": {"formation energy": -1.452}, "volume_above_measured_percent": -1.3, "vCPU_hours": 0.13, "longest_run": "Our DFT code, r²SCAN+D3 single point (16 atoms, 300 k-points): 25 s on 4 vCPUs (AMD EPYC)"}, {"method": "r²SCAN+D4", "program": "our DFT code", "values": {"formation energy": -1.472}, "volume_above_measured_percent": -1.1, "vCPU_hours": 0.12, "longest_run": "Our DFT code, r²SCAN+D4 single point with band energies (16 atoms, 72 k-points, bands at 95 k-points): 30 s on 4 vCPUs (AMD EPYC)"}, {"method": "r²SCAN+rVV10", "program": "our DFT code", "values": {"formation energy": -1.458, "cohesive energy": 6.03}, "volume_above_measured_percent": -0.6, "vCPU_hours": 0.11, "longest_run": "Our DFT code, r²SCAN+rVV10 relaxation (16 atoms, 72 k-points, 4 steps): 30 s on 4 vCPUs (AMD EPYC 7R43)"}, {"method": "SCAN", "program": "VASP 6.6.1", "values": {"formation energy": -1.423}, "volume_above_measured_percent": -0.7}], "hybrid functionals": [{"method": "B3LYP", "program": "our DFT code", "values": {"formation energy": -1.31}, "volume_above_measured_percent": 0.8, "vCPU_hours": 0.23, "longest_run": "Our DFT code, r²SCAN single point with band energies (16 atoms, 72 k-points, bands at 95 k-points): 33 s on 4 vCPUs (AMD EPYC)"}, {"method": "HSE06", "program": "our DFT code", "values": {"formation energy": -1.314}, "volume_above_measured_percent": -0.9, "vCPU_hours": 0.19, "longest_run": "Our DFT code, r²SCAN single point (16 atoms, 300 k-points): 21 s on 4 vCPUs (Intel Xeon Platinum 8259CL)"}, {"method": "HSE06+D3", "program": "our DFT code", "values": {"formation energy": -1.416}, "volume_above_measured_percent": -3.2, "vCPU_hours": 0.3, "longest_run": "Our DFT code, r²SCAN+rVV10 relaxation (16 atoms, 72 k-points, 4 steps): 30 s on 4 vCPUs (AMD EPYC 7R43)"}, {"method": "HSEsol", "program": "our DFT code", "values": {"formation energy": -1.425}, "volume_above_measured_percent": -2.0, "vCPU_hours": 0.49, "longest_run": "Our DFT code, HSEsol relaxation (16 atoms, 36 k-points, 5 steps): 56 s on 16 vCPUs (AMD EPYC)"}, {"method": "PBE0", "program": "our DFT code", "values": {"formation energy": -1.314}, "volume_above_measured_percent": -0.9, "vCPU_hours": 0.22, "longest_run": "Our DFT code, r²SCAN single point with band energies (16 atoms, 72 k-points, bands at 95 k-points): 30 s on 4 vCPUs (AMD EPYC)"}, {"method": "r²SCAN0", "program": "our DFT code", "values": {"formation energy": -1.454}, "volume_above_measured_percent": -1.7, "vCPU_hours": 0.25, "longest_run": "Our DFT code, r²SCAN single point (16 atoms, 300 k-points): 26 s on 4 vCPUs (AMD EPYC)"}, {"method": "r²SCANh", "program": "our DFT code", "values": {"formation energy": -1.421}, "volume_above_measured_percent": -0.9, "vCPU_hours": 0.3, "longest_run": "Our DFT code, r²SCAN single point with band energies (16 atoms, 72 k-points, bands at 95 k-points): 29 s on 4 vCPUs (AMD EPYC)"}]}}